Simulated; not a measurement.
{"formula": "LiCdAs", "space_group": "F-43m", "property": "surface energy and band edges", "of": {"face": "(3 3 1)", "terminations": ["Cd, with As at 0.36 Å beneath it as cut", "Li, with As at 0.36 Å beneath it as cut"]}, "method": {"name": "r²SCAN on a slab", "program": "dft"}, "notes": ["The slab's two sides differ, so its energy and stress are their means, and any pair of numbers is in the order of the terminations.", "The slab is bare and stoichiometric. A learned potential (PET-OMat) chose its cut."], "caution": "Some of these results are doubtful; see the notes after them.", "structure": {"cell": {"a": 6.278}, "sites": [["Li", "4a", 0, 0, 0], ["Cd", "4b", 0.5, 0.5, 0.5], ["As", "4c", 0.25, 0.25, 0.25]], "relaxed_in": "r²SCAN", "starting_structure": "a calculated one from the Materials Project", "slab": {"atoms": 42, "thickness_A": 20.2, "surface_cell": {"a": 4.44, "b": 9.93, "gamma": 77.1}}}, "values": {"mean_surface_energy_J_per_m2": null, "ionisation_energy_eV": null, "electron_affinity_eV": null}, "ground_state": {"method": "r²SCAN", "program": "dft", "energy_above_hull_meV_per_atom": 0, "magnetic_order": "none"}, "notes_on_the_results": {"notes": ["As cut, the slab seems to have an electric field inside, from a polar cut or from charge that passes between its sides, and it wasn't relaxed. Another termination of this face needn't have one. Such a field tilts a slab's levels, and makes its energy depend on its thickness. So its figures are unreliable, and none is given as a value.", "The cut breaks 7.0 Cd–As (2.72 Å) and 7.0 Li–As (2.72 Å) bonds per nm², besides 16.3 Li–Cd (3.14 Å) contacts, for the two new faces together.", "The remaining notes are on the crystal's structure and ground state.", "Learned potentials relaxed some other structures of this formula and put them higher, and DFT didn't calculate them, so one may still be lower.", "In r²SCAN, a gap as narrow as this crystal's is often half the real one, or less."], "on_the_method": {"known_error": "None applies, since it gives no value."}}, "run_times": {"this_property": ["The learned potential PET-OMat, first guess at the structure, which DFT may not use (3 atoms): 9 s on 4 vCPUs (AMD EPYC).", "The learned potential PET-OMat, screening and relaxations of candidate slabs, 5 runs (at most 128 atoms): from 31 s (1 face) to 2.7 min (7 faces) on 16 vCPUs, summing to 5.9 min.", "r²SCAN single point, 12 runs: from 9 s (6 atoms, 275 k-points) to 57 s (3 atoms, 3,510 k-points) on 4 vCPUs (AMD EPYC), summing to 4.8 min.", "r²SCAN single point, 12 runs: from 16 s (18 atoms, 169 k-points, cell with vacuum) to 3.2 min (84 atoms, 49 k-points, cell with vacuum) on 16 vCPUs (AMD EPYC), summing to 12 min.", "r²SCAN relaxation in a fixed cell, 4 runs (cell with vacuum): from 23 s (21 atoms, 20 k-points, 5 steps) to 53 s (42 atoms, 16 k-points, 5 steps) on 16 vCPUs (AMD EPYC), summing to 2.6 min.", "r²SCAN single point with band energies, 2 runs (cell with vacuum): 51 s (42 atoms, 25 k-points, bands at 16 k-points) and 60 s (30 atoms, 35 k-points, bands at 26 k-points) on 16 vCPUs (AMD EPYC).", "r²SCAN single point with band energies, 2 runs (3 atoms, bands at 1 k-point): 5 s (6×6×6 k-mesh) and 5 s (7×7×7 k-mesh) on 4 vCPUs (AMD EPYC).", "HSE06 single point (3 atoms, 6×6×6 k-mesh): 8 s on 16 vCPUs (AMD EPYC).", "HSE06 single point, 2 runs (cell with vacuum): 40 s (21 atoms, 12 k-points) and 59 s (30 atoms, 9 k-points) on 16 vCPUs (AMD EPYC).", "Together these used 6.7 vCPU-hours.", "These runs were for 6 cuts of its faces together."]}}